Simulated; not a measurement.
{"formula": "K6VBr8", "space_group": "Fm-3m", "property": "magnetocrystalline anisotropy and orbital moments", "method": {"name": "r²SCAN with spin–orbit coupling, by second variation with a local stand-in for r²SCAN's exchange–correlation kernel in the spins' response", "program": "dft", "known_error": "We haven't tested its orbital moments against measurements."}, "notes": ["These values belong to the calculated collinear order, which may well not be the real one, and another order would have others.", "The crystal and its order are cubic, so to second order in the coupling no direction is favoured. The fourth-order constant that is left isn't calculated.", "Orbital moments are means over a site's atoms, within atomic spheres, in second variation, and positive where parallel to the atom's spin.", "The finest k-mesh has 16 points, with 284 empty bands and a smearing of 0.05 eV.", "The remaining notes are on the crystal's structure and ground state.", "In our tests on five chlorides and bromides, the gap in r²SCAN with a U was up to 1.5 eV too narrow.", "r²SCAN+U+rVV10 can choose the wrong magnetic order, or give one to a crystal that really has none."], "caution": "The crystal's structure or ground state is in some doubt; see the notes after the results.", "structure": {"cell": {"a": 12.889}, "sites": [["K", "24d", 0, 0.25, 0.25], ["V", "4a", 0, 0, 0], ["Br", "8c", 0.25, 0.25, 0.25], ["Br", "24e", 0.2103, 0, 0]], "relaxed_in": "r²SCAN+U+rVV10 (U = 1 eV on V)", "starting_structure": "a calculated one, made by putting other elements into a structure from the Materials Project or the Crystallography Open Database and relaxing it with the learned potential PET-OMat"}, "values": {"anisotropy_constant_MJ_per_m3": null, "spin_magnetisation_T": 0.07, "orbital_moments_μB": {"spins along a": {"V": -0.01}}}, "ground_state": {"method": "r²SCAN+U+rVV10", "program": "dft", "energy_above_hull_meV_per_atom": 25, "magnetic_order": "ferromagnetic", "kind_of_order_is_decided_in_this_method": false}, "notes_on_the_results": {"notes": ["Spin–orbit coupling is added to the collinear state by second variation. In r²SCAN the spin moments within atomic spheres are V 2.63 μB. This calculation leaves out the U, so its moments and gap differ from the ground state's. Without spin–orbit coupling, and on a rough k-mesh, the gap is about 2.4 eV.", "The remaining notes are on the crystal's structure and ground state.", "The magnetic order is undecided, since the lowest states are too close to rank with confidence. The spins lie 9.1 Å or more apart and hardly couple, so they would be paramagnetic at all but the lowest temperatures.", "The gap depends on the order: in r²SCAN+U+rVV10 and on the same k-points, another state, with opposed spins and no net moment, has a gap that is 0.07 eV wider."]}, "run_times": {"this_property": ["r²SCAN single point with force-theorem magnetic anisotropy (15 atoms, 16 k-points, spin-polarised): 44 s on 4 vCPUs (Intel Xeon)."]}}